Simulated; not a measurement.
{"formula": "Na5RhO4", "space_group": "C2/m", "property": "a calculation that gave no result", "of": {"calculation": "magnetocrystalline anisotropy", "settings": {"functional": "r2SCAN", "self-consistent": false}}, "method": {"name": "magnetocrystalline anisotropy, for the crystal as relaxed in r²SCAN", "program": "dft"}, "notes": ["The remaining notes are on the crystal's structure and ground state.", "r²SCAN can choose the wrong magnetic order, or give one to a crystal that really has none."], "caution": "The crystal's structure or ground state is in some doubt; see the notes after the results.", "structure": {"cell": {"a": 5.465, "b": 10.009, "c": 5.497, "beta": 109.15}, "sites": [["Na", "2a", 0, 0, 0], ["Na", "4g", 0, 0.3008, 0], ["Na", "4h", 0, 0.1852, 0.5], ["Rh", "2d", 0, 0.5, 0.5], ["O", "8j", 0.2188, 0.3622, 0.729]], "relaxed_in": "r²SCAN", "starting_structure": "a calculated one, made by putting other elements into a structure from the Materials Project or the Crystallography Open Database and relaxing it with the learned potential PET-OMat"}, "ground_state": {"method": "r²SCAN", "program": "dft", "energy_above_hull_meV_per_atom": 27, "magnetic_order": "antiferromagnetic"}, "notes_on_the_results": {"notes": ["The anisotropy is not settled, since second variation couldn't be solved, and self-consistent runs alone aren't made for an order of so low a symmetry. The finest k-mesh has 75 points, with a smearing of 0.05 eV.", "The remaining notes are on the crystal's structure and ground state.", "Without a U, the gap in r²SCAN of a compound with moments on an open d shell can be several times too narrow.", "The ground state leaves out spin–orbit coupling, which is strong on Rh, and can change or remove the moments, and with them the order and any gap."]}, "run_times": {"this_calculation": ["r²SCAN single point with force-theorem magnetic anisotropy, stopped by an error (20 atoms, 75 k-points, spin-polarised): 49 s on 16 vCPUs (Intel Xeon).", "r²SCAN single point (20 atoms, 75 k-points, spin-polarised): 20 s on 16 vCPUs (Intel Xeon).", "pymatgen, Ewald sums of magnetic dipoles: 1 s on 4 vCPUs (Intel Xeon).", "Together these used 18 vCPU-minutes."]}}